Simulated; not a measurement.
{"series": "The residual resistivity of amorphous Ta–Al–C with about 25 at.% C", "what_changes": "the share of Al, in place of Ta", "about": "These values are gathered from the members' own records, and the series may have further members that aren't given here. A pair of members is compared in the methods that have both. The methods disagree on it if two put it in opposite orders, each by more than any stated margin, and it's otherwise too close to tell if one is within that margin. Signs are counted likewise. A percentage is null where the mean size is within the margin. Agreement between methods doesn't show that they're right.", "quantities": [{"quantity": "the residual resistivity, in µΩ·cm", "methods_and_checks": ["The Kubo–Greenwood formula on plane-wave DFT in VASP, with our own extrapolation from an added scattering rate η to none, in three glasses of about 140 atoms that a learned potential quenched, with their atoms at rest after relaxations by a learned potential and then PBEsol. The cells' scatter leaves a value unsure by several per cent or more, in all the methods alike, so close members' order is unsure. We haven't tested the size of the glass's cell, or the speed of its quench. This method missed its lab check on glasses. r²SCAN (or PBEsol, for one with moments) was off by a factor of 1.5 on average, where our limit for passing is 1.35, against the measured resistivities of 14 amorphous alloys of transition metals with Si, Al or N. It was too low for 12 of them, and sevenfold too low for the richest in Si. It also put two of Ti with Si in the wrong order, among three pairs that differ only in composition. All were of two elements, only one had N, and none had Cu, Ru, Rh, Ir, B, C, O or two transition metals."], "members": [{"member": "15.0 at.% Al", "r²SCAN": 193.0, "PBEsol": 186.0, "LDA": 184.0}, {"member": "30.0 at.% Al", "note": "Up to 2 of a cell's light atoms ended within 1.6 Å of another, and so are bonded to each other.", "r²SCAN": 209.0, "PBEsol": 200.0, "LDA": 199.0}, {"member": "45.0 at.% Al", "note": "Up to 2 of a cell's light atoms ended within 1.6 Å of another, and so are bonded to each other.", "r²SCAN": 187.0, "PBEsol": 179.0, "LDA": 178.0}], "agreement": {"margin": 10.0, "all methods": {"on_each_member's_sign": {"agree": 3, "disagree": 0}, "on_each_pair's_order": {"agree": 2, "disagree": 0, "too_close_to_tell": 1}}, "PBEsol against r²SCAN": {"on_each_member's_sign": {"agree": 3, "disagree": 0}, "on_each_pair's_order": {"agree": 2, "disagree": 0, "too_close_to_tell": 1}, "mean_difference": -8.0, "mean_absolute_difference_as_percent_of_the_mean_size": 4.1, "mean_absolute_difference_in_changes_between_members_as_percent_of_their_mean_size": 9.1}, "LDA against r²SCAN": {"on_each_member's_sign": {"agree": 3, "disagree": 0}, "on_each_pair's_order": {"agree": 2, "disagree": 0, "too_close_to_tell": 1}, "mean_difference": -9.33, "mean_absolute_difference_as_percent_of_the_mean_size": 4.8, "mean_absolute_difference_in_changes_between_members_as_percent_of_their_mean_size": 4.5}}}]}